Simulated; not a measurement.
{"formula": "YRh4P2", "space_group": "P4_2/mnm", "property": "relaxed structure and formation energy", "method": {"name": "r²SCAN", "program": "dft", "known_error": "On compounds other than oxides and halides in our tests, it missed measured formation enthalpies by 0.06 eV per atom and volumes by 1.6% on average. Its competing phases and elements may have used any of our builds. Put on one zero, their energies agreed within 0.13 meV per atom in nine of ten, but about one magnetic run in fifty ended in another state."}, "notes": ["A learned potential took the relaxation's first steps, and DFT finished it. No distortion of lower symmetry was looked for, except any that an order of spins or orbitals brings, so the crystal may be unstable against one.", "The hull is built from a list of measured and predicted phases of these elements, in the same method. Most of those were relaxed by a learned potential and then loosely by DFT, which in a few left the potential's cell as it was.", "In our tests the cohesive energies of 22 transition metals missed by 0.4 eV per atom on average, and a compound carries its elements' errors in proportion.", "The states at the Fermi level are averaged over about 0.1 eV.", "The formation energy is relative to hcp Y (ferromagnetic in r²SCAN, unlike the real metal; the moments lower that metal by about 40 meV per Y atom), fcc Rh and black P (measured enthalpies usually start from red P or else from white P, which lies higher).", "Our list of phases has no other structure of this formula, so none was compared."], "structure": {"cell": {"a": 7.571, "c": 3.663}, "sites": [["Y", "2a", 0, 0, 0], ["Rh", "8i", 0.1776, 0.571, 0], ["P", "4f", 0.2676, 0.2676, 0]], "relaxed_in": "r²SCAN", "before_relaxation": {"source": "a calculated one from the Alexandria database", "space_group": "P4_2/mnm", "cell": {"a": 7.629, "c": 3.689}, "sites": [["Y", "2a", 0, 0, 0], ["Rh", "8i", 0.1784, 0.5704, 0], ["P", "4f", 0.2671, 0.2671, 0]]}}, "values": {"formation_energy_eV_per_atom": -0.987, "energy_above_hull_meV_per_atom": 58, "cohesive_energy_eV_per_atom": 5.65, "band_gap_eV": 0.0, "states_at_fermi_level_per_eV_per_atom": 0.6, "unenhanced_sommerfeld_coefficient_mJ_per_K2_per_mol_of_atoms": 1.41, "density_g_per_cm3": 8.9, "volume_Å3_per_atom": 15.0, "magnetic_order": "none", "dimensions_of_bonding": 3, "is_polar": false, "nearest_neighbours_Å": {"Rh–P": 2.4, "Y–P": 2.87}, "neighbours": {"Y": "6 P (2 at 2.87 and 4 at 3.09 Å), 8 Rh at 3.10 Å and 2 Y at 3.66 Å [YP₆ octahedron, angles 73 to 107°; 4 more Rh at 3.52 Å]", "Rh": "3 P at 2.40 Å, 6 Rh (1 at 2.69, 4 at 2.75 and 1 at 2.90 Å) and 2 Y at 3.10 Å", "P": "6 Rh at 2.40 Å and 3 Y (1 at 2.87 and 2 at 3.09 Å)"}, "lowest_mixture_of_other_formulas": [{"formula": "Y6Rh20P13", "space_group": "P-3", "share_of_atoms": 0.619, "formation_energy_eV_per_atom": -1.153, "structure_is_by_analogy": true}, {"formula": "Y2Rh6P", "space_group": "Fm-3m", "share_of_atoms": 0.214, "formation_energy_eV_per_atom": -0.886, "structure_is_from": "Alexandria"}, {"formula": "Rh2P", "space_group": "Fm-3m", "share_of_atoms": 0.167, "formation_energy_eV_per_atom": -0.844, "structure_is_from": "the Materials Project"}], "energy_above_that_mixture_meV_per_atom": 58}, "notes_on_the_results": {"notes": ["Through its 6 P, Y shares edges with 2 Y and 12 Rh, and corners with 8 Y (Y–P–Y 144°) and 12 Rh. Through its 3 P, Rh shares edges with 3 Y and 1 Rh, and corners with 3 Y and 13 Rh (Rh–P–Rh 70 to 143°).", "No lower state came from starting with parallel spins."]}, "run_times": {"relaxation_and_ground_state": ["The learned potential PET-MAD, first guess at the structure, which DFT may not use (14 atoms): 12 s on 4 vCPUs (Intel Xeon).", "r²SCAN single point, 5 runs (14 atoms): from 8 s (160 k-points, light settings) to 26 s (160 k-points, spin-polarised, light settings) on 4 vCPUs, summing to 92 s.", "r²SCAN relaxation (14 atoms, 180 k-points, 5 steps): 10 s on 16 vCPUs (AMD EPYC).", "r²SCAN single point with band energies (14 atoms, 216 k-points, bands at 128 k-points): 8 s on 16 vCPUs (AMD EPYC).", "Together these used 12 vCPU-minutes."]}}